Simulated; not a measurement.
{"formula": "SnTe", "space_group": "Pm-3m", "property": "barrier to an atom's migration", "of": {"atom": "Sn", "mechanism": "interstitial", "path": "the easiest"}, "method": {"name": "a search for hops in the learned potential PET-MAD, which gave no path to be calculated in r²SCAN+rVV10", "program": "UPET 0.3.1 and ASE 3.30", "known_error": "For self-interstitials in our tests, plain r²SCAN was within 0.06 eV of the measured barrier in four pure metals, and 0.8 eV above it in platinum."}, "notes": ["Within one search, any second potential only recalculates the energies, with no atom moved, and its figures aren't given here.", "The values leave out spin–orbit coupling.", "The remaining notes are on the crystal's structure and ground state.", "A real form can lie above another if it is made at high pressure or temperature. DFT can also misrank two forms, as r²SCAN puts rutile above anatase, and hcp Co above bcc."], "structure": {"cell": {"a": 3.855}, "sites": [["Sn", "1a", 0, 0, 0], ["Te", "1b", 0.5, 0.5, 0.5]], "relaxed_in": "r²SCAN+rVV10", "starting_structure": "a calculated one from the Materials Project"}, "values": {"barrier_eV": null}, "ground_state": {"method": "r²SCAN+rVV10", "program": "dft", "energy_above_hull_meV_per_atom": 286, "magnetic_order": "none"}, "notes_on_the_results": {"notes": ["No barrier is given, since the perfect crystal is unstable in the learned potential PET-MAD: relaxed from small random shifts, its atoms end up to 1.2 Å from their sites, and its energy falls by 124 meV per atom, which is too far for the search to follow hops between those sites. That rests on structures that the potential relaxed and DFT didn't.", "The remaining notes are on the crystal's structure and ground state.", "The crystal lies 286 meV per atom above another structure of this formula, a measured one (COD 4031692) in space group Fm-3m."]}, "run_times": {"this_property": ["The learned potential PET-MAD, relaxations and nudged elastic bands for an interstitial's hops, unfinished (55 atoms): 53 s on 16 vCPUs (AMD EPYC)."]}}